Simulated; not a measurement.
{"step": "CH* + O* → OH* + C*", "face": "Mo(111)", "about": "Part of a network of reactions for the thermal atomic layer deposition of Mo on itself. The slab was cut from the crystal at rev-vdW-DF2's lattice (a = 3.149 Å), and is 9.7 Å thick, with its lowest 50% of atoms held. In rev-vdW-DF2 its surface energy is 8% above that of the lowest face that was tried, (110). In rev-vdW-DF2's tests of this slab with Cl, CO and an adatom, a finer k-mesh than the energies' moved an energy of adsorption by up to 0.03 eV (1.5%), a wider cell (where the site was the same) by 0.010 eV (0.6%), and more held layers by 0.06 eV (3.7%), where the percentages are of those energies' mean size.", "method": "Plane-wave PAW DFT in our DFT code. rev-vdW-DF2 made the structures and vibrations, from starts that learned potentials proposed, and r²SCAN+rVV10, optB88-vdW and RPBE are single points on those structures. optB88-vdW is close kin to rev-vdW-DF2, so their agreement shows little, and RPBE has no dispersion, so it binds large fragments too weakly. A star marks what is adsorbed. Each fragment is alone in its cell on a clean face, where a film that grows is crowded and rough. Energies are electronic, with no zero-point energy unless they say so. The slab is Mo84, with its lowest 42 atoms held, in a cell of 1.20 nm² by 25 Å, with a dipole correction. Its k-mesh is 2×2 shifted for structures and 3×3 shifted for energies, which are extrapolated from a Gaussian smearing of 0.2 eV. Each energy had a search for lower electronic states. rev-vdW-DF2's also tested for a magnet, and the other methods have spin only where it found one. Wavenumbers are with the slab held still, so by the reduced mass the stretch of a bond to one of its atoms is too low, by up to about half where that atom is much the lighter. Reactants and products are each at their lowest found, and apart, from runs that aren't among those timed here. Atoms count as bonded within 1.22 times the sum of their covalent radii plus 0.1 Å, and hollows of different stacking aren't told apart.", "search": "The learned potential PET-MAD began 18 scans and 40 guesses with the bonds half made, and refined the lowest, which it also tried at 24 other places. Another learned potential climbed from 32 copies of the lowest tops. DFT tried 1 of the lowest paths, and a lower one may exist. Moves between sites and conformers are taken to be faster than the step. One calculator jumped between all these structures, which is the likely cause of any warning on its trajectory's energy.", "known_errors": ["Against 15 barriers of small molecules on Ru, Rh, Ir and NiAl, derived from measurements (three are those of functionals that match molecular beams, one of them RPBE), the mean absolute error was 0.41 eV (46% of the mean size) in rev-vdW-DF2, 0.50 (55%) in r²SCAN+rVV10, 0.35 (39%) in optB88-vdW and 0.16 (18%) in RPBE. On average rev-vdW-DF2 put the 7 from the gas 0.56 eV (77%) too low, the 5 splittings on the surface 0.29 eV (31%) too low and the 3 recombinations 0.28 eV (22%) too high. In rev-vdW-DF2, 29 differences between them of over 0.2 eV (0.87 on average) were 58% off, and 86% had the right sign. So rev-vdW-DF2 missed our pass mark (0.2 eV and 25%, with differences under 50% off and 85% right in sign). RPBE met it. Trends between faces are barely tested. No measured case had a halogen, a precursor or a large ligand, or was on Mo or a silicide.", "A random 162 steps were searched again on PET-MAD alone, about three times as hard and from another seed. In rev-vdW-DF2 its top was over 0.1 eV lower (about 14% of a typical barrier) in 24, and that much higher in 11. Only 10 of the lower ones were converged saddles that lead to the products, and those were at most 0.5 eV lower.", "As a test of the program alone, VASP made r²SCAN+rVV10 single points on the same structures for 1099 steps of smaller fragments without spin. Its barriers differed from our DFT code's by a mean 0.004 eV (0.6% of their mean size), and by at most 0.03."], "outcome": "The top is a saddle that was converged on DFT's forces, with a negative curvature along its mode. DFT relaxations from its two sides gave the structures before and after it. Those could stop at 0.05 eV/Å, so either may be a shelf and no true minimum.", "top_above_the_reactants_eV": {"rev-vdW-DF2": 0.87, "r²SCAN+rVV10": 0.89, "optB88-vdW": 0.9, "RPBE": 0.71, "range": "0.19 eV, 23% of their mean size (0.03 eV without RPBE)"}, "reaction_energy_eV": {"rev-vdW-DF2": 0.65, "r²SCAN+rVV10": 0.6, "optB88-vdW": 0.63, "RPBE": 0.4, "range": "0.25 eV, 44% of their mean size (0.05 eV without RPBE)", "signs": "agree"}, "rates": {"about": "By transition-state theory, at kT/h over the highest in free energy of the top and the two sides, with no tunnelling, diffusion or count of equivalent paths. Where two fragments meet, a constant is per site, and is to be multiplied by both coverages. The adsorbate's atoms vibrate harmonically on a rigid slab, with imaginary modes and those under 50 cm⁻¹ raised to that, which understates the entropy of what is loosely bound.", "°C": [200, 300, 400], "forward": {"rev-vdW-DF2_zero_point_change_to_the_top_eV": -0.1, "rev-vdW-DF2_prefactor_over_the_top_at_300_°C_per_s": "6.6e+12", "log10_rate_constant_per_s": {"rev-vdW-DF2": [4.6, 6.1, 7.1], "r²SCAN+rVV10": [4.4, 5.9, 6.9], "optB88-vdW": [4.3, 5.8, 6.9], "RPBE": [6.3, 7.4, 8.3], "range": [2.0, 1.6, 1.4], "range_without_RPBE": [0.3, 0.3, 0.2]}}, "backward": {"rev-vdW-DF2_zero_point_change_to_the_top_eV": -0.14, "rev-vdW-DF2_prefactor_over_the_top_at_300_°C_per_s": "2.9e+12", "log10_rate_constant_per_s": {"rev-vdW-DF2": [11.5, 11.7, 11.8], "r²SCAN+rVV10": [10.9, 11.2, 11.4], "optB88-vdW": [11.0, 11.3, 11.5], "RPBE": [10.6, 10.9, 11.2], "range": [0.9, 0.8, 0.6], "range_without_RPBE": [0.6, 0.5, 0.4]}}}, "in_rev-vdW-DF2": {"apart": {"CH*": "C to 4 Mo", "O*": "O to 4 Mo", "C*": "C to 4 Mo", "OH*": "O to 2 Mo"}, "along_the_path": {"before": {"eV_against_the_top_on_the_structures_mesh": -0.76, "parting_C1–H2_Å": 1.11, "forming_H2–O3_Å": 2.71, "bonded": "C to 4 Mo; O to 2 Mo"}, "top": {"eV_against_the_top_on_the_structures_mesh": 0.0, "parting_C1–H2_Å": 1.4, "forming_H2–O3_Å": 1.28, "bonded": "C to 4 Mo; O to 2 Mo"}, "after": {"eV_against_the_top_on_the_structures_mesh": -0.38, "parting_C1–H2_Å": 2.4, "forming_H2–O3_Å": 0.98, "bonded": "C to 4 Mo; O to 2 Mo"}}, "at_the_top": {"bonds_to_the_slab_Å": {"C1–Mo(s)": [2.12, 2.13, 2.14, 2.19], "O3–Mo(s)": [2.03, 2.1]}, "own_bonds_Å": {"C1–H2": 1.4}, "bader_charge_e": -1.92, "bader_charges_e": {"C1": -1.24, "H2": 0.4, "O3": -1.08}, "work_function_eV": {"clean": 4.27, "with_it": 4.39}, "d_band_centre_of_the_bonded_atoms_when_clean_eV": -0.16, "largest_move_of_a_slab_atom_Å": 0.19, "wavenumbers_cm-1": "1444i 265 280 382 456 506 624 1017 1151", "structure_Å": "C1 0.00 0.00 0.41; H2 1.19 0.32 1.07; O3 2.42 0.68 1.15; Mo(s) 0.95 -0.21 -1.56; Mo(s) -1.76 0.32 -0.73; Mo(s) 0.06 2.10 0.07; Mo(s) -0.65 -2.01 0.07; Mo(s) 2.68 1.76 -0.62; Mo(s) 3.41 -0.71 0.07"}}, "run_times": ["a search for a fragment's poses with the learned potential PET-MAD (86 atoms): 108 s on 16 vCPUs (AMD EPYC).", "a search for a step's saddles with the learned potential PET-MAD (87 atoms): 2,535 s on 16 vCPUs (Intel Xeon).", "rev-vdW-DF2 search for a saddle and its ends in our DFT code, with the learned potential PET-MAD choosing the steps (87 atoms): 425 s on 16 vCPUs (AMD EPYC).", "rev-vdW-DF2 relaxation of a slab in our DFT code (84 atoms): 71 s on 16 vCPUs (Intel Xeon).", "rev-vdW-DF2 single point on a slab in our DFT code, with a search for lower electronic states, 3 runs (84 to 87 atoms): 55 to 929 s each on 16 vCPUs (AMD EPYC, Intel Xeon).", "r²SCAN+rVV10 single point on a slab in our DFT code, with a search for lower electronic states, 2 runs (84 to 87 atoms): 183 to 343 s each on 16 vCPUs (AMD EPYC, Intel Xeon).", "optB88-vdW single point on a slab in our DFT code, with a search for lower electronic states, 2 runs (84 to 87 atoms): 81 to 161 s each on 16 vCPUs (Intel Xeon).", "RPBE single point on a slab in our DFT code, with a search for lower electronic states, 2 runs (84 to 87 atoms): 168 to 226 s each on 16 vCPUs (Intel Xeon).", "searches for saddles and their ends with a learned potential, and not DFT (87 atoms): 12 s on one shared H100.", "rev-vdW-DF2 force constants of an adsorbate by finite differences in our DFT code (87 atoms): 382 s on 16 vCPUs (AMD EPYC)."]}